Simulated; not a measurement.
{"formula": "AlS", "space_group": "R-3m", "property": "band gap", "method": {"name": "HSE06, without phonons or spin–orbit coupling, but for the values that name the coupling", "program": "dft", "known_error": "In our tests on 150 semiconductors to which it gave 1 to 4 eV, HSE06 missed the measured gap by 0.3 eV on average, and was up to about 1 eV too narrow in ionic ones."}, "notes": ["HSE06's band edges were sought on its k-mesh, at points where the ground state's bands lie at or near their edges, and where its own levels pointed to a narrower gap. So a place that symmetry doesn't fix is usually taken from those bands, and is only rough.", "Coordinates of k are in the reciprocal axes of the conventional cell."], "caution": "The crystal's structure or ground state is in some doubt; see the notes after the results.", "structure": {"cell": {"a": 3.574, "c": 23.762}, "sites": [["Al", "6c", 0, 0, 0.0544], ["S", "6c", 0, 0, 0.235]], "relaxed_in": "r²SCAN+rVV10", "starting_structure": "a calculated one from the Alexandria database"}, "values": {"band_gap_eV": 2.12, "gap_type": "indirect", "valence_top_at": "zone-boundary point k = (0, 0, 1.5)", "conduction_bottom_at": "zone-boundary point k = (0, 0.5, 1)", "least_direct_gap_eV": 3.26, "least_direct_gap_at": "near k = (0, 0.4, 0.54)", "band_gap_with_spin_orbit_eV": 2.12}, "ground_state": {"method": "r²SCAN+rVV10", "program": "dft", "energy_above_hull_meV_per_atom": 48, "band_gap_eV": 1.65, "magnetic_order": "none"}, "notes_on_the_results": {"notes": ["Spin–orbit coupling doesn't change the gap in r²SCAN on this structure, and so is taken not to change HSE06's.", "The remaining notes are on the crystal's structure and ground state.", "Another structure of this formula, one built by analogy with a form of GaS, in space group P6_3/mmc, lies 8 meV per atom below the crystal."]}, "run_times": {"this_property": ["HSE06 single point with band energies (4 atoms, 100 k-points, bands at 2 k-points): 8 s on 16 vCPUs (AMD EPYC).", "r²SCAN single point, 2 runs (4 atoms): 3 s (100 k-points) and 6 s (512 k-points) on 4 vCPUs (AMD EPYC).", "r²SCAN single point with band energies, 3 runs (4 atoms, 100 k-points): from 4 s (bands at 19 k-points) to 6 s (bands at 94 k-points) on 4 vCPUs (AMD EPYC), summing to 15 s.", "r²SCAN+SOC single point with band energies (4 atoms, 100 k-points, with a search for the band edges over many further k-points): 3 s on 16 vCPUs (AMD EPYC).", "Together these used 4.5 vCPU-minutes.", "Of these, the runs added for a study of the band edges with spin–orbit coupling (methods run: r²SCAN, r²SCAN+SOC) used 2.4 vCPU-minutes.", "A calculation may also rest on runs that weren't added for it."]}}